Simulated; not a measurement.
{"formula": "CrUS3", "space_group": "Pnma", "property": "magnetic ground state among collinear orders", "method": {"name": "r²SCAN", "program": "dft", "known_error": "On compounds of Ce, Yb and the actinides in our tests, it told rightly whether a magnet has a net moment or is an antiferromagnet in 29 of 41, and gave moments to 30 of 43 that have no magnetic order."}, "notes": ["The moments are spins alone, and a site's is that within a sphere whose radius is about 0.4 of its atom's shortest bond.", "A label such as S1 counts that element's sites, in the structure's order.", "The values with spin–orbit coupling rest on a further run, with no atom moved and the spins started along c. All the others leave it out.", "The polarisation is averaged over about 0.1 eV.", "A partly filled 5f shell has several states in r²SCAN, and a calculation can end in one that is up to 0.1 eV per atom above the lowest, with another gap and another ranking of the magnetic orders.", "The moments on uranium are the spins alone, without the orbital moment, which opposes the spin and is usually as large or larger. The real moments on uranium, and their order, may be quite different, or they may vanish.", "Without a U, r²SCAN can turn an insulating sulfide or selenide with moments into a metal, as r²SCAN did GaV₄S₈ in our tests, though most such metals had no gap in HSE06 either.", "r²SCAN can give a metal moments that are too large, or that the real one lacks, and can choose the wrong order."], "caution": "Some of these results are doubtful; see the notes after them.", "structure": {"cell": {"a": 7.094, "b": 8.977, "c": 6.215}, "sites": [["Cr", "4a", 0, 0, 0], ["U", "4c", 0.1134, 0.25, 0.4524], ["S", "4c", 0.464, 0.25, 0.6328], ["S", "8d", 0.1816, 0.5569, 0.6716]], "relaxed_in": "r²SCAN", "starting_structure": "a measured one from the Crystallography Open Database"}, "values": {"magnetic_order": "ferromagnetic", "kind_of_order_is_decided_in_this_method": true, "net_moment_μB_per_formula_unit": 6.0, "magnetisation_T": 0.71, "site_moments_μB": {"Cr": 3.13, "U": 2.28, "S1": -0.07, "S2": -0.06}, "spin_polarisation_at_fermi_level_percent": 100, "whole_band_gap_of_the_insulating_spin_eV": 1.89, "with_spin_orbit": {"sizes_of_spin_moments_μB": {"Cr": 3.12, "U": 2.14}, "net_spin_moment_μB_per_formula_unit": 5.87}, "without_it_on_the_same_k_points": {"sizes_of_spin_moments_μB": {"Cr": 3.12, "U": 2.28}, "net_spin_moment_μB_per_formula_unit": 6.0}, "list_of_orders": [{"order": "parallel spins", "energy_meV_per_magnetic_atom": 0}, {"order": "spins opposed in half of the Cr–U pairs at 3.59 Å, none of the U–U pairs at 4.31 Å, all of the Cr–Cr pairs at 4.51 Å, none at 4.70 Å and half of the Cr–U pairs at 4.89 Å", "energy_meV_per_magnetic_atom": 17.7}, {"order": "spins opposed in 1/4 of the Cr–U pairs at 3.59 Å, half of the U–U pairs at 4.31 Å, half of the Cr–Cr pairs at 4.51 Å, half at 4.70 Å and 1/4 of the Cr–U pairs at 4.89 Å", "energy_meV_per_magnetic_atom": 18.1}, {"order": "spins opposed in half of the Cr–U pairs at 3.59 Å, none of the U–U pairs at 4.31 Å, all of the Cr–Cr pairs at 4.51 Å, all at 4.70 Å and half of the Cr–U pairs at 4.89 Å", "energy_meV_per_magnetic_atom": 32}, {"order": "Cr opposed to U (spins opposed in all of the Cr–U pairs at 3.59 Å, none of the U–U pairs at 4.31 Å, none of the Cr–Cr pairs at 4.51 Å, none at 4.70 Å and all of the Cr–U pairs at 4.89 Å)", "energy_meV_per_magnetic_atom": 47}]}, "ground_state": {"method": "r²SCAN", "program": "dft", "energy_above_hull_meV_per_atom": 0}, "notes_on_the_results": {"notes": ["By their coarse meshes of k-points, the list's energies can be several meV off.", "The pairs that S bridges at over 140° are Cr–S–Cr at 4.72 Å (140°); and U–S–U at 5.79 Å (152°).", "This is the lowest state found from 12 collinear starts. The list's distances and energies, per Cr or U atom, are from rougher runs with fewer k-points, on the structure relaxed from parallel spins. With the two compared states relaxed and with the full k-points, the best other state lies 14.9 meV per Cr or U atom higher. The list leaves out further states, from +22 up.", "It is a half-metal, with its gap in the minority spin. r²SCAN puts the filled 5f levels of uranium too high and the empty ones too low, which can close a gap, and then makes its magnetic order and spin polarisation unreliable."]}}